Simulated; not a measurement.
{"formula": "ZnMnAl4Se8", "space_group": "P-4", "property": "electronic permittivity and Born charges", "method": {"name": "HSE06 perturbation theory, with the ions held, on the structure from r²SCAN+rVV10, in its magnetic order and averaged over that order's domains", "program": "dft", "known_error": "In our tests of HSE06 on 15 magnetic insulators, beside four in which it gave no value or didn't finish, the electronic permittivity was typically 6% from the measured one, and no crystal's mean error was much over 10%, except in two compounds of Eu, whose values were 20 and 51% too high."}, "notes": ["The indices and the reflectance, at normal incidence, hold well below the gap and above the vibrations, and the polarisability is by Clausius and Mossotti's relation. A single permittivity is a mean over directions, and the single index and the reflectance follow from the mean electronic permittivity. The principal indices are listed lowest first, and the birefringence is their spread.", "Tensors have x along a and y in the plane of a and b, and a Born tensor is that of the atom at its site's listed position, with a row for each direction of the field. An element's sites are numbered in the structure's order.", "The structure's stability wasn't tested in HSE06.", "The remaining notes are on the crystal's structure and ground state.", "Without a U, the gap in r²SCAN+rVV10 of a compound with moments on an open d shell can be several times too narrow.", "r²SCAN+rVV10 can choose the wrong magnetic order, or give one to a crystal that really has none."], "values": {"electronic_permittivity": 5.49, "refractive_index": 2.34, "principal_refractive_indices": [2.342, 2.342, 2.348], "birefringence": 0.006, "reflectance_below_the_gap": 0.162, "electronic_polarisability_Å3_per_formula_unit": 48.5, "electronic_permittivity_tensor": [[5.48, 0, 0], [0, 5.48, 0], [0, 0, 5.51]], "born_charges_e": [{"site": "Zn", "mean": 2.08, "tensor": [[2.22, -0.27, 0], [0.27, 2.22, 0], [0, 0, 1.8]]}, {"site": "Mn", "mean": 1.87, "tensor": [[1.98, -0.25, 0], [0.25, 1.98, 0], [0, 0, 1.66]]}, {"site": "Al1", "mean": 2.53, "tensor": [[2.54, 0.44, 0], [-0.44, 2.54, 0], [0, 0, 2.51]]}, {"site": "Al2", "mean": 2.49, "tensor": [[2.6, 0.45, 0], [-0.45, 2.6, 0], [0, 0, 2.27]]}, {"site": "Al3", "mean": 2.49, "tensor": [[2.24, -0.11, 0], [0.11, 2.33, 0], [0, 0, 2.91]]}, {"site": "Se1", "mean": -1.74, "tensor": [[-1.82, -0.38, -0.5], [-0.35, -1.6, 0.33], [-0.49, 0.3, -1.78]]}, {"site": "Se2", "mean": -1.75, "tensor": [[-1.69, 0.36, 0.33], [0.42, -1.84, 0.45], [0.38, 0.41, -1.73]]}]}, "structure": {"cell": {"a": 5.595, "c": 10.819}, "sites": [["Zn", "1a", 0, 0, 0], ["Mn", "1d", 0.5, 0.5, 0.5], ["Al", "1b", 0, 0, 0.5], ["Al", "1c", 0.5, 0.5, 0], ["Al", "2g", 0, 0.5, 0.2479], ["Se", "4h", 0.2334, 0.2468, 0.6348], ["Se", "4h", 0.2481, 0.7372, 0.8689]], "relaxed_in": "r²SCAN+rVV10", "starting_structure": "a calculated one, made by putting other elements into a structure from the Materials Project or the Crystallography Open Database and relaxing it with the learned potential PET-OMat"}, "ground_state": {"method": "r²SCAN+rVV10", "program": "dft", "energy_above_hull_meV_per_atom": 1, "magnetic_order": "antiferromagnetic"}, "run_times": {"this_property": ["HSE06 single point (28 atoms, 12 k-points, spin-polarised): 74 s on 16 vCPUs (Intel Xeon).", "HSE06 DFPT permittivity and Born charges with their ground state (28 atoms, 12 k-points, further k-points of its own for the field's response, spin-polarised): 55 min on 32 vCPUs (Intel Xeon).", "Together these used 30 vCPU-hours."]}}